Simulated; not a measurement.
{"material": "amorphous SiO₂/largely crystalline HfO₂ with an oxide layer of 75% Ga and 25% Sn", "family": "dipole layers between amorphous silica and largely crystalline hafnia", "design": {"dopant": "Ga", "codopant": "Sn", "share": 25}, "added_cations_1e14_per_cm2": {"Ga": 5.44, "Sn": 1.81}, "method": "Learned potentials made this structure. NEP89 quenched the two films, and PET-MAD relaxed them, and then, with every mass set to 25 u, melted the middle of the stack at 5000 K, held it at 3200 K for 4.5 ps, cooled it to 1400 K in 9 ps and then to 100 K, and relaxed it. r²SCAN at 500 eV (PAW, Γ point, dipole correction) then relaxed it for up to 12 steps, towards 0.12 eV/Å. Atoms tagged 0 stayed where the potentials put them, and those tagged 2 moved as one body. The undoped stacks' and crystalline oxides' values were calculated beforehand in the DFT code, with the same PAW files. A threshold shift is the vacuum step of a blank, which is the same stack with a layer of HfO₂, less this stack's.", "check_against_measurements": "This method missed its check: for six elements, differences between mean shifts were 0.32 V off, where 0.25 was allowed and predicting no change gives 0.44. That supports a large change's direction, and not its size. The other quantities are unchecked. No measured shift was compared for Ga. No measured shift was compared for Sn.", "limits": "There is no silicon channel, gate metal or fixed charge, and the layer was put at the interface by hand. The potentials have no explicit long-range electrostatics. PET-MAD's energies favour large dipoles more than r²SCAN's do, so it probably exaggerates differences between layers. The slab's free faces can set its gap. The melt's height is fixed by an assumed volume for each oxide, which the added thickness mostly repeats.", "note": "This is one small glass. Its step scatters from glass to glass by 0.6 to 1.2 V, depending on the layer, so only the mean of many is a prediction. A state's shares are as the DFT code divides it among the atoms, and another division would give other shares.", "zero_of_the_shifts": "The blank only adds HfO₂ to HfO₂, which should shift nothing, yet its vacuum step lies 0.26 ± 0.05 V from that of the stack with no layer, for an unknown cause. So the zero of these shifts is unsure by about that much, and those from the blank were mostly more negative than the measured ones.", "threshold_shift_of_all_cells_V": {"mean": 0.078, "standard_error": 0.067, "cells": 119, "mean_from_the_stack_with_no_layer": 0.344}, "r2SCAN": {"vacuum_step_hafnia_less_silica_eV": -2.085, "slab_gap_eV": 3.194, "highest_filled_state_shares": {"O": 0.96, "Si": 0.0, "Hf": 0.0, "Ga": 0.03, "Sn": 0.01}, "lowest_empty_state_shares": {"O": 0.49, "Si": 0.01, "Hf": 0.35, "Ga": 0.04, "Sn": 0.12}, "threshold_shift_V": 0.467, "largest_force_left_eV_per_angstrom": 0.104, "dopants": {"Ga": {"effective_coordination_number": 4.36, "oxygen_bond_angstrom": 1.886, "share_of_its_oxygens_on_Si": 0.39, "share_of_its_oxygens_on_Hf": 0.61}, "Sn": {"effective_coordination_number": 5.34, "oxygen_bond_angstrom": 2.037, "share_of_its_oxygens_on_Si": 0.36, "share_of_its_oxygens_on_Hf": 0.36}}, "Si_O_Si_bridges": 41, "oxygens_on_one_Si": 14, "O_O_bonds": 0}, "structure_from_the_learned_potentials": {"cell_angstrom": [10.5, 10.5, 29.0], "elements": "O O O O O O Si Si O Si Si O Si Si O O O Si O O O O O Si O Si O O O O O O Si O O Si Si Si O Si O O O O Si O O O Si O O Si Si Si O Si O O O Si O Si O O O Si O O O Si O O O Hf O Hf O O Hf O O O O O Hf Hf O O O O O O Hf O Hf O O O O Hf O O O O O O Hf Hf Hf Hf O O Hf O O O Hf Hf O O O Hf O O O Hf Hf Hf O Hf O O O Hf Hf O O Hf O O O O O Hf Ga O O O O O O Ga Sn O O O Ga O O Ga O Sn Ga O Ga", "tags": "010010110101110000001111100001100101110110010101000011100010001111111111211221122212122212112112111122211112121122222122212122222121121112112111111111111111111111111", "positions_angstrom": [[6.141, 8.973, 7.467], [1.858, 7.938, 18.244], [9.391, 1.949, 9.227], [10.166, 5.298, 6.421], [1.019, 7.717, 9.973], [6.963, 2.756, 8.58], [8.356, 3.185, 9.326], [7.45, 8.943, 14.788], [1.742, 6.793, 5.649], [4.73, 8.937, 10.639], [8.683, 5.002, 7.027], [8.472, 0.264, 11.307], [6.618, 2.429, 14.148], [4.36, 4.439, 14.594], [5.403, 3.307, 6.622], [3.148, 7.397, 7.826], [1.824, 9.548, 8.15], [3.17, 6.574, 6.421], [3.683, 3.306, 8.6], [4.172, 9.455, 9.217], [5.925, 9.955, 11.098], [10.423, 7.924, 16.505], [9.877, 5.819, 10.664], [3.107, 4.083, 10.036], [5.187, 7.408, 10.341], [0.199, 6.823, 6.172], [8.494, 9.266, 6.743], [4.538, 7.1, 5.693], [6.724, 8.22, 5.172], [2.499, 3.176, 11.247], [10.089, 1.447, 14.204], [7.877, 6.436, 6.806], [0.592, 8.653, 8.737], [1.854, 5.103, 9.646], [10.077, 9.801, 9.221], [8.995, 0.392, 9.748], [0.952, 0.661, 13.726], [7.054, 10.493, 12.124], [7.638, 0.006, 8.982], [8.428, 5.207, 11.153], [8.174, 7.465, 14.749], [3.407, 5.007, 6.673], [8.854, 4.558, 8.601], [1.031, 10.098, 12.529], [5.357, 8.448, 6.11], [5.662, 3.711, 13.903], [4.016, 9.436, 6.452], [3.11, 4.256, 13.613], [8.147, 7.855, 5.961], [7.968, 3.675, 6.342], [6.979, 1.038, 6.634], [7.304, 10.127, 7.455], [2.034, 3.322, 12.826], [5.508, 5.868, 10.04], [6.685, 1.4, 12.899], [4.506, 4.257, 7.589], [0.11, 7.644, 7.574], [5.345, 5.358, 8.502], [8.074, 2.839, 14.771], [3.329, 9.028, 7.901], [9.567, 7.525, 5.193], [6.842, 2.643, 6.97], [8.302, 3.597, 10.883], [7.08, 9.306, 13.256], [3.605, 8.963, 11.758], [4.615, 2.025, 16.319], [4.377, 4.892, 10.719], [4.612, 5.945, 15.059], [7.069, 5.77, 10.461], [0.971, 6.167, 10.535], [6.967, 5.677, 16.756], [1.296, 10.313, 15.13], [10.36, 3.504, 23.826], [0.142, 9.06, 18.269], [2.596, 7.989, 14.436], [10.358, 10.195, 22.301], [5.109, 9.077, 22.013], [7.032, 5.18, 20.025], [5.104, 6.513, 19.696], [5.108, 6.355, 21.814], [5.109, 3.825, 22.004], [6.857, 3.506, 23.823], [5.946, 1.66, 15.464], [8.608, 9.08, 22.008], [5.091, 1.194, 19.704], [6.858, 4.944, 22.294], [10.361, 6.311, 23.766], [10.356, 1.062, 23.778], [6.788, 2.493, 19.764], [1.608, 9.075, 22.009], [10.386, 5.231, 20.185], [3.308, 5.148, 20.126], [1.608, 7.603, 23.398], [1.947, 10.316, 18.243], [3.335, 3.855, 18.474], [8.61, 3.83, 22.012], [5.068, 2.375, 17.877], [0.074, 7.902, 13.552], [8.362, 5.472, 12.725], [6.69, 9.094, 18.341], [5.116, 1.104, 21.817], [8.609, 6.357, 21.811], [3.356, 8.751, 23.828], [6.807, 7.713, 19.869], [8.999, 5.254, 18.111], [3.462, 0.971, 16.181], [6.949, 4.085, 18.338], [1.609, 2.356, 23.402], [8.707, 6.604, 19.749], [5.108, 7.604, 23.401], [7.938, 0.204, 17.916], [10.321, 2.437, 19.658], [10.361, 4.942, 22.295], [3.359, 6.308, 23.77], [1.613, 6.352, 21.812], [10.357, 8.752, 23.825], [3.358, 10.189, 22.3], [8.907, 1.303, 16.187], [6.858, 6.312, 23.769], [6.859, 8.753, 23.826], [8.61, 1.11, 21.817], [1.592, 1.243, 19.722], [1.61, 3.823, 22.008], [10.386, 0.444, 17.214], [3.36, 3.502, 23.825], [3.36, 4.941, 22.295], [8.608, 7.607, 23.396], [5.11, 2.358, 23.399], [3.361, 1.06, 23.769], [8.475, 1.299, 19.571], [1.605, 1.103, 21.82], [3.316, 10.468, 20.259], [10.394, 7.73, 19.813], [6.859, 10.195, 22.302], [10.481, 3.716, 18.115], [10.33, 10.42, 20.001], [5.078, 7.586, 17.919], [8.609, 2.357, 23.403], [6.846, 10.421, 20.14], [10.368, 2.989, 16.235], [6.863, 1.062, 23.777], [5.063, 4.919, 18.342], [1.717, 6.391, 11.94], [1.631, 6.486, 19.694], [9.472, 6.506, 13.639], [2.077, 1.832, 13.498], [8.441, 2.697, 17.854], [0.535, 3.909, 13.056], [4.035, 3.552, 15.988], [4.918, 10.12, 18.382], [6.345, 8.593, 15.979], [1.7, 0.89, 16.655], [1.978, 8.274, 12.57], [3.387, 2.456, 19.902], [3.487, 7.666, 20.052], [8.344, 10.141, 15.321], [9.923, 3.48, 14.449], [1.632, 5.015, 18.171], [8.502, 7.927, 18.037], [5.564, 6.854, 16.264], [1.786, 2.44, 17.936], [8.81, 6.546, 16.47], [1.013, 8.388, 15.136], [9.756, 5.367, 15.117], [3.354, 9.088, 18.828]]}, "structure_after_r2SCAN": {"cell_angstrom": [10.5, 10.5, 29.0], "elements": "O O O O O O Si Si O Si Si O Si Si O O O Si O O O O O Si O Si O O O O O O Si O O Si Si Si O Si O O O O Si O O O Si O O Si Si Si O Si O O O Si O Si O O O Si O O O Si O O O Hf O Hf O O Hf O O O O O Hf Hf O O O O O O Hf O Hf O O O O Hf O O O O O O Hf Hf Hf Hf O O Hf O O O Hf Hf O O O Hf O O O Hf Hf Hf O Hf O O O Hf Hf O O Hf O O O O O Hf Ga O O O O O O Ga Sn O O O Ga O O Ga O Sn Ga O Ga", "tags": "010010110101110000001111100001100101110110010101000011100010001111111111211221122212122212112112111122211112121122222122212122222121121112112111111111111111111111111", "positions_angstrom": [[6.141, 8.973, 7.467], [2.174, 7.639, 18.242], [9.391, 1.949, 9.227], [10.166, 5.298, 6.421], [1.034, 7.693, 9.964], [6.963, 2.756, 8.58], [8.357, 3.182, 9.32], [7.666, 8.772, 14.779], [1.742, 6.793, 5.649], [4.8, 8.914, 10.605], [8.683, 5.002, 7.027], [8.564, 0.166, 11.3], [6.884, 2.278, 14.17], [4.591, 4.245, 14.613], [5.403, 3.307, 6.622], [3.148, 7.397, 7.826], [1.824, 9.548, 8.15], [3.17, 6.574, 6.421], [3.683, 3.306, 8.6], [4.172, 9.455, 9.217], [6.013, 9.885, 11.118], [10.715, 7.682, 16.489], [9.907, 5.779, 10.64], [3.147, 4.064, 10.032], [5.264, 7.407, 10.265], [0.199, 6.823, 6.172], [8.494, 9.266, 6.743], [4.538, 7.1, 5.693], [6.724, 8.22, 5.172], [2.617, 3.106, 11.235], [10.374, 1.278, 14.294], [7.877, 6.436, 6.806], [0.592, 8.653, 8.737], [1.874, 5.05, 9.625], [10.077, 9.801, 9.221], [9.005, 0.389, 9.735], [1.207, 0.504, 13.73], [7.175, 10.355, 12.135], [7.638, 0.006, 8.982], [8.458, 5.177, 11.149], [8.412, 7.305, 14.769], [3.407, 5.007, 6.673], [8.854, 4.558, 8.601], [1.192, 9.988, 12.498], [5.357, 8.448, 6.11], [5.913, 3.551, 13.937], [4.016, 9.436, 6.452], [3.343, 4.083, 13.626], [8.147, 7.855, 5.961], [7.968, 3.675, 6.342], [6.979, 1.038, 6.634], [7.304, 10.127, 7.455], [2.24, 3.182, 12.829], [5.537, 5.855, 10.033], [6.865, 1.257, 12.926], [4.506, 4.257, 7.589], [0.11, 7.644, 7.574], [5.345, 5.358, 8.502], [8.343, 2.676, 14.781], [3.329, 9.028, 7.901], [9.567, 7.525, 5.193], [6.842, 2.643, 6.97], [8.316, 3.572, 10.883], [7.249, 9.148, 13.256], [3.71, 8.893, 11.754], [4.897, 1.797, 16.309], [4.395, 4.902, 10.723], [4.837, 5.743, 15.103], [7.089, 5.739, 10.486], [0.994, 6.124, 10.495], [7.242, 5.463, 16.768], [1.598, 10.107, 15.093], [10.675, 3.136, 23.804], [0.458, 8.765, 18.253], [2.8, 7.761, 14.331], [10.673, 9.827, 22.279], [5.424, 8.708, 21.991], [7.354, 4.842, 20.006], [5.408, 6.203, 19.685], [5.423, 5.986, 21.792], [5.424, 3.457, 21.982], [7.171, 3.137, 23.802], [6.251, 1.487, 15.486], [8.923, 8.712, 21.986], [5.39, 0.891, 19.691], [7.173, 4.575, 22.272], [10.676, 5.943, 23.744], [10.671, 0.693, 23.756], [7.07, 2.175, 19.757], [1.922, 8.707, 21.987], [10.686, 4.865, 20.143], [3.622, 4.81, 20.125], [1.922, 7.234, 23.376], [2.264, 10.013, 18.202], [3.635, 3.547, 18.47], [8.924, 3.462, 21.99], [5.352, 2.108, 17.871], [0.226, 7.804, 13.544], [8.45, 5.437, 12.721], [7.007, 8.818, 18.348], [5.431, 0.736, 21.795], [8.923, 5.989, 21.789], [3.67, 8.383, 23.806], [7.116, 7.38, 19.858], [9.3, 5.005, 18.068], [3.768, 0.721, 16.163], [7.234, 3.789, 18.314], [1.923, 1.988, 23.38], [9.002, 6.299, 19.728], [5.423, 7.236, 23.379], [8.245, -0.077, 17.917], [10.628, 2.098, 19.676], [10.676, 4.573, 22.273], [3.674, 5.94, 23.748], [1.928, 5.984, 21.79], [10.672, 8.384, 23.803], [3.673, 9.821, 22.278], [9.219, 1.08, 16.187], [7.173, 5.943, 23.747], [7.174, 8.385, 23.804], [8.924, 0.741, 21.795], [1.892, 0.915, 19.701], [1.925, 3.454, 21.986], [10.69, 0.199, 17.203], [3.675, 3.134, 23.803], [3.674, 4.573, 22.273], [8.922, 7.239, 23.374], [5.425, 1.989, 23.377], [3.676, 0.692, 23.747], [8.774, 1.0, 19.568], [1.919, 0.734, 21.798], [3.616, 10.113, 20.239], [10.705, 7.385, 19.778], [7.174, 9.827, 22.28], [10.78, 3.467, 18.19], [10.655, 10.072, 19.987], [5.354, 7.327, 17.935], [8.924, 1.989, 23.381], [7.164, 10.086, 20.128], [10.629, 2.852, 16.281], [7.178, 0.694, 23.755], [5.359, 4.627, 18.333], [1.758, 6.293, 11.897], [1.951, 6.179, 19.678], [9.67, 6.367, 13.594], [2.318, 1.681, 13.477], [8.748, 2.421, 17.897], [0.742, 3.746, 13.085], [4.288, 3.316, 15.994], [5.229, 9.841, 18.37], [6.586, 8.399, 15.993], [2.015, 0.621, 16.645], [2.095, 8.156, 12.512], [3.69, 2.118, 19.89], [3.794, 7.337, 20.049], [8.568, 9.97, 15.294], [10.185, 3.318, 14.503], [1.955, 4.73, 18.177], [8.808, 7.666, 18.034], [5.844, 6.643, 16.261], [2.073, 2.153, 17.942], [9.079, 6.32, 16.444], [1.257, 8.181, 15.098], [9.992, 5.208, 15.05], [3.683, 8.765, 18.794]]}, "run_times": ["melt and quench of 2 cells with the learned potential PET-MAD, 64 runs (165 atoms): 4,170 to 7,216 s each on 4 vCPUs (AMD EPYC).", "r²SCAN relaxation, 128 runs (165 atoms): 129 to 1,462 s each on 16 vCPUs (AMD EPYC, Intel Xeon).", "HSE06 single point, 4 runs (165 atoms): 573 to 1,313 s each on 16 vCPUs (AMD EPYC, Intel Xeon)."]}